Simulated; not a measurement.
{"step": "CH2NH2* → CH2* + NH2*", "face": "Mo(111)", "about": "Part of a network of reactions for the thermal atomic layer deposition of Mo on itself. The slab was cut from the crystal at rev-vdW-DF2's lattice (a = 3.149 Å), and is 9.7 Å thick, with its lowest 50% of atoms held. In rev-vdW-DF2 its surface energy is 8% above that of the lowest face that was tried, (110). In rev-vdW-DF2's tests of this slab with Cl, CO and an adatom, a finer k-mesh than the energies' moved an energy of adsorption by up to 0.03 eV (1.5%), a wider cell (where the site was the same) by 0.010 eV (0.6%), and more held layers by 0.06 eV (3.7%), where the percentages are of those energies' mean size.", "method": "Plane-wave PAW DFT in our DFT code. rev-vdW-DF2 made the structures and vibrations, from starts that learned potentials proposed, and r²SCAN+rVV10, optB88-vdW and RPBE are single points on those structures. optB88-vdW is close kin to rev-vdW-DF2, so their agreement shows little, and RPBE has no dispersion, so it binds large fragments too weakly. A star marks what is adsorbed. Each fragment is alone in its cell on a clean face, where a film that grows is crowded and rough. Energies are electronic, with no zero-point energy unless they say so. The slab is Mo84, with its lowest 42 atoms held, in a cell of 1.20 nm² by 25 Å, with a dipole correction. Its k-mesh is 2×2 shifted for structures and 3×3 shifted for energies, which are extrapolated from a Gaussian smearing of 0.2 eV. Each energy had a search for lower electronic states. rev-vdW-DF2's also tested for a magnet, and the other methods have spin only where it found one. Wavenumbers are with the slab held still, so by the reduced mass the stretch of a bond to one of its atoms is too low, by up to about half where that atom is much the lighter. Reactants and products are each at their lowest found, and apart, from runs that aren't among those timed here. Atoms count as bonded within 1.22 times the sum of their covalent radii plus 0.1 Å, and hollows of different stacking aren't told apart.", "search": "The learned potential PET-MAD began 18 scans and 40 guesses with the bonds half made, and refined the lowest, which it also tried at 24 other places. Another learned potential climbed from 32 copies of the lowest tops. DFT tried 3 of the lowest paths, and a lower one may exist. Moves between sites and conformers are taken to be faster than the step. One calculator jumped between all these structures, which is the likely cause of any warning on its trajectory's energy.", "known_errors": ["Against 15 barriers of small molecules on Ru, Rh, Ir and NiAl, derived from measurements (three are those of functionals that match molecular beams, one of them RPBE), the mean absolute error was 0.41 eV (46% of the mean size) in rev-vdW-DF2, 0.50 (55%) in r²SCAN+rVV10, 0.35 (39%) in optB88-vdW and 0.16 (18%) in RPBE. On average rev-vdW-DF2 put the 7 from the gas 0.56 eV (77%) too low, the 5 splittings on the surface 0.29 eV (31%) too low and the 3 recombinations 0.28 eV (22%) too high. In rev-vdW-DF2, 29 differences between them of over 0.2 eV (0.87 on average) were 58% off, and 86% had the right sign. So rev-vdW-DF2 missed our pass mark (0.2 eV and 25%, with differences under 50% off and 85% right in sign). RPBE met it. Trends between faces are barely tested. No measured case had a halogen, a precursor or a large ligand, or was on Mo or a silicide.", "A random 162 steps were searched again on PET-MAD alone, about three times as hard and from another seed. In rev-vdW-DF2 its top was over 0.1 eV lower (about 14% of a typical barrier) in 24, and that much higher in 11. Only 10 of the lower ones were converged saddles that lead to the products, and those were at most 0.5 eV lower.", "As a test of the program alone, VASP made r²SCAN+rVV10 single points on the same structures for 1099 steps of smaller fragments without spin. Its barriers differed from our DFT code's by a mean 0.004 eV (0.6% of their mean size), and by at most 0.03."], "outcome": "The top is a saddle that was converged on DFT's forces, with a negative curvature along its mode. DFT relaxations from its two sides gave the structures before and after it. Those could stop at 0.05 eV/Å, so either may be a shelf and no true minimum.", "top_above_the_reactants_eV": {"rev-vdW-DF2": 0.85, "r²SCAN+rVV10": 0.92, "optB88-vdW": 0.81, "RPBE": 0.79, "range": "0.13 eV, 15% of their mean size (0.11 eV without RPBE)"}, "reaction_energy_eV": {"rev-vdW-DF2": -0.76, "r²SCAN+rVV10": -0.83, "optB88-vdW": -0.79, "RPBE": -0.78, "range": "0.07 eV, 9% of their mean size (0.07 eV without RPBE)", "signs": "agree"}, "rates": {"about": "By transition-state theory, at kT/h over the highest in free energy of the top and the two sides, with no tunnelling, diffusion or count of equivalent paths. Where two fragments meet, a constant is per site, and is to be multiplied by both coverages. The adsorbate's atoms vibrate harmonically on a rigid slab, with imaginary modes and those under 50 cm⁻¹ raised to that, which understates the entropy of what is loosely bound.", "°C": [200, 300, 400], "forward": {"rev-vdW-DF2_zero_point_change_to_the_top_eV": -0.11, "rev-vdW-DF2_prefactor_over_the_top_at_300_°C_per_s": "2.1e+13", "log10_rate_constant_per_s": {"rev-vdW-DF2": [5.3, 6.8, 7.9], "r²SCAN+rVV10": [4.6, 6.2, 7.3], "optB88-vdW": [5.8, 7.2, 8.2], "RPBE": [6.0, 7.4, 8.3], "range": [1.4, 1.2, 1.0], "range_without_RPBE": [1.2, 1.0, 0.9]}}, "backward": {"rev-vdW-DF2_zero_point_change_to_the_top_eV": 0.02, "rev-vdW-DF2_prefactor_over_the_top_at_300_°C_per_s": "6.8e+12", "log10_rate_constant_per_s": {"rev-vdW-DF2": [-4.6, -1.5, 0.6], "r²SCAN+rVV10": [-6.0, -2.7, -0.4], "optB88-vdW": [-4.4, -1.4, 0.7], "RPBE": [-4.0, -1.1, 1.0], "range": [2.0, 1.6, 1.4], "range_without_RPBE": [1.6, 1.3, 1.1]}}}, "in_rev-vdW-DF2": {"apart": {"CH2NH2*": "C to 2 Mo; N to 1 Mo", "CH2*": "C to 3 Mo", "NH2*": "N to 2 Mo"}, "along_the_path": {"before": {"eV_against_the_top_on_the_structures_mesh": -0.84, "parting_C1–N4_Å": 1.5, "bonded": "C to 2 Mo; N to 1 Mo"}, "top": {"eV_against_the_top_on_the_structures_mesh": 0.0, "parting_C1–N4_Å": 2.07, "bonded": "C to 3 Mo; N to 1 Mo"}, "after": {"eV_against_the_top_on_the_structures_mesh": -1.63, "parting_C1–N4_Å": 3.67, "bonded": "C to 3 Mo; N to 2 Mo"}}, "at_the_top": {"bonds_to_the_slab_Å": {"C1–Mo(s)": [2.13, 2.62, 2.62], "N4–Mo(s)": [2.05]}, "own_bonds_Å": {"C1–H2": 1.13, "C1–H3": 1.1, "N4–H5": 1.02, "N4–H6": 1.02}, "bader_charge_e": -0.73, "bader_charges_e": {"C1": -0.42, "H2": -0.03, "H3": 0.02, "N4": -1.04, "H5": 0.37, "H6": 0.37}, "work_function_eV": {"clean": 4.27, "with_it": 3.76}, "d_band_centre_of_the_bonded_atoms_when_clean_eV": -0.13, "largest_move_of_a_slab_atom_Å": 0.19, "wavenumbers_cm-1": "391i 75 149 164 440 448 495 535 640 692 872 987 1306 1463 2666 2968 3372 3473", "structure_Å": "C1 0.00 0.00 1.37; H2 -1.04 -0.18 1.76; H3 0.55 0.53 2.17; N4 0.57 -1.85 2.12; H5 -0.33 -2.19 2.46; H6 1.16 -1.58 2.90; Mo(s) 0.47 0.42 -0.67; Mo(s) -2.07 0.91 0.05; Mo(s) 1.24 -1.97 0.19"}}, "run_times": ["a search for a fragment's poses with the learned potential PET-MAD (90 atoms): 140 s on 16 vCPUs (AMD EPYC).", "a search for a step's saddles with the learned potential PET-MAD (90 atoms): 954 s on 16 vCPUs (Intel Xeon).", "rev-vdW-DF2 search for a saddle and its ends in our DFT code, with the learned potential PET-MAD choosing the steps (90 atoms): 1,280 s on 16 vCPUs (AMD EPYC).", "rev-vdW-DF2 relaxation of a slab in our DFT code (84 atoms): 71 s on 16 vCPUs (Intel Xeon).", "rev-vdW-DF2 single point on a slab in our DFT code, with a search for lower electronic states, 3 runs (84 to 90 atoms): 55 to 929 s each on 16 vCPUs (AMD EPYC, Intel Xeon).", "r²SCAN+rVV10 single point on a slab in our DFT code, with a search for lower electronic states, 2 runs (84 to 90 atoms): 183 to 231 s each on 16 vCPUs (AMD EPYC).", "optB88-vdW single point on a slab in our DFT code, with a search for lower electronic states, 2 runs (84 to 90 atoms): 81 to 108 s each on 16 vCPUs (AMD EPYC, Intel Xeon).", "RPBE single point on a slab in our DFT code, with a search for lower electronic states, 2 runs (84 to 90 atoms): 82 to 168 s each on 16 vCPUs (AMD EPYC, Intel Xeon).", "searches for saddles and their ends with a learned potential, and not DFT (90 atoms): 18 s on one shared H100.", "rev-vdW-DF2 force constants of an adsorbate by finite differences in our DFT code (90 atoms): 1,699 s on 16 vCPUs (AMD EPYC)."]}